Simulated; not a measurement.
{"formula": "Li2YNpF8", "space_group": "I-4", "property": "refractive index and optical absorption", "method": {"name": "r²SCAN by independent particles, moved to HSE06's gap, without excitons, local fields, phonons or spin–orbit coupling", "program": "dft", "known_error": "We have no test on magnets, and in our tests on 54 other crystals with direct gaps over 1.2 eV, it missed the refractive index measured below the gap by 3% on average."}, "notes": ["In a magnet one shift for all transitions is crude, and those within an ion's own shell, which colour many such crystals, are missing. Its magnetic order, with its orbitals, has less symmetry than the given structure, and so adds to any difference between polarisations. Domains, or warmth, would average that part out. With Np, spin–orbit coupling could lower the edge by anything from almost nothing to about 1.2 eV, and no value from this spectrum is corrected for that. If p, d or f levels of Np form a band edge, spin–orbit coupling mixes them, which can brighten a weak or forbidden transition, though not one that parity forbids, and can shrink the spread between polarisations. r²SCAN misplaces the f levels of Np, so the transitions from or to them are unreliable.", "Spin–orbit coupling, which is left out, splits a partly filled f shell, and may change the gap and this spectrum markedly.", "The onsets share the error of HSE06's gap. We have no test on such magnets, and in our tests on four magnetic dioxides of actinides HSE06 missed the measured gap by 0.3 eV on average.", "Coordinates of k are in the reciprocal axes of the conventional cell.", "The remaining notes are on the crystal's structure and ground state.", "A partly filled 5f shell has several states in r²SCAN, and a calculation can end in one that is up to 0.1 eV per atom above the lowest, with another gap and another ranking of the magnetic orders.", "The ground state's moments on neptunium are the spins alone, without the orbital moments that spin–orbit coupling brings. The real moments on neptunium, and their order, may be quite different, or they may vanish.", "r²SCAN puts the filled 5f levels of neptunium too high and the empty ones too low, so the real gap may be much wider than r²SCAN's, as it was by 1.5 to 2 eV in our tests of three dioxides.", "With spin–orbit coupling a gap in r²SCAN is usually too narrow, so it needn't be nearer the real one than the gap without.", "r²SCAN can choose the wrong magnetic order, or give one to a crystal that really has none."], "caution": "Some of these results are doubtful; see the notes after them.", "structure": {"cell": {"a": 5.228, "c": 11.128}, "sites": [["Li", "2a", 0, 0, 0], ["Li", "2c", 0, 0.5, 0.25], ["Y", "2b", 0, 0, 0.5], ["Np", "2d", 0, 0.5, 0.75], ["F", "8g", 0.149, 0.2233, 0.3353], ["F", "8g", 0.1691, 0.7233, 0.9241]], "relaxed_in": "r²SCAN", "starting_structure": "a calculated one from the Alexandria database"}, "values": {"refractive_index_at_long_wavelengths": 1.52, "electronic_permittivity": 2.3, "refractive_index_at_589_nm": 1.53, "refractive_index_at_589_nm_by_polarisation": {"across c": 1.52, "along c": 1.54}, "birefringence_at_long_wavelengths": 0.022, "birefringence_at_589_nm": 0.024, "abbe_number": 74, "onset_of_direct_absorption_at_1_per_μm_eV": 4.17, "onset_above_band_gap_eV": 0.11, "onset_of_direct_absorption_at_10_per_μm_eV": 5.79, "direct_absorption_at_589_nm_per_μm": 0, "efficiency_of_an_ideal_solar_cell_0.5_μm_thick_by_direct_absorption_percent": 0.0}, "ground_state": {"method": "r²SCAN", "program": "dft", "energy_above_hull_meV_per_atom": 31, "magnetic_order": "ferromagnetic", "kind_of_order_is_decided_in_this_method": false}, "notes_on_the_results": {"notes": ["Every transition is moved up by 2.00 eV, which makes the least direct gap 4.07 eV, as in HSE06. That is also its band gap, to within 0.02 eV.", "The transition across r²SCAN's least direct gap, at the zone-boundary point k = (0.5, 0.5, 0), is forbidden or nearly so: its Kane energy 2|p|²/m is under 0.01 eV. No transition at that point up to 3.0 eV higher has a mean Kane energy of 1 eV.", "Some polarisation reaches 1 per μm at 4.14 eV, and each has done so by 4.24 eV. But they don't all reach it at once until 5.66 eV. By axis, it is first reached at 4.15 eV across c and 4.23 eV along c.", "Up to 11 eV, the mean ε₂, smoothed by 0.1 eV, has peaks of 0.60 at 5.9 eV and 0.42 at 8.5 eV.", "The order of its spins splits polarisations that the given structure makes alike, so the spread of the onsets is unsure, and the birefringence may owe something to that order.", "The remaining notes are on the crystal's structure and ground state.", "The magnetic order is undecided, since the lowest states are too close to rank with confidence.", "A distortion to a lower symmetry strains the crystal by up to 0.8% and shifts atoms by up to 0.04 Å, which is averaged out in the structure that is given."]}, "run_times": {"this_property": ["HSE06 single point with band energies, 2 runs (12 atoms, 48 k-points, bands at 4 k-points, spin-polarised): 3.7 to 6.9 min each on 16 vCPUs (Intel Xeon).", "PBEsol+U single point, 2 runs (12 atoms, 3×3×3 k-mesh, spin-polarised): 19 to 59 s each on 4 vCPUs (Intel Xeon).", "PBEsol+U search for the lowest filling of the orbitals (12 atoms, 3×3×3 k-mesh, spin-polarised, light settings): 1.7 min on 4 vCPUs (Intel Xeon).", "r²SCAN single point with independent-particle optics, 2 runs (12 atoms, 294 k-points, spin-polarised): 3.2 min (1 k-point for the optics, 35 empty bands) and 15 min (52 empty bands, k·p interpolation between the k-points) on 16 vCPUs (Intel Xeon).", "Together these used 7.9 vCPU-hours."]}}